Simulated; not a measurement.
{"formula": "Ba3MgZn", "space_group": "Cmcm", "property": "Bader charges", "method": {"name": "r²SCAN, with Bader's analysis of the density", "program": "our DFT code", "known_error": "In our tests on over 100 crystals, our DFT code's and VASP's mean charges of an element differed by 0.01 e in the median, and by about 0.3 e at most, in perchlorates, where our DFT code's match a calculation with all the electrons."}, "notes": ["Sites are numbered by element in the order of the structure's list, and are given only where an element's atoms differ by 0.05 e or more.", "A Bader charge is not an oxidation state: in a salt it's usually smaller, and in an alloy it also counts how the atoms share the space.", "Our own script averages the atoms' charges, and gives any maximum of the density on a bond between two like atoms of a non-metal or metalloid to those atoms.", "Electrons between the atoms, as in an electride, count as an atom's unless the density has a maximum there."], "structure": {"cell": {"a": 6.035, "b": 23.882, "c": 6.033}, "sites": [["Ba", "4c", 0, 0.0763, 0.25], ["Ba", "4c", 0, 0.2499, 0.25], ["Ba", "4c", 0, 0.4229, 0.25], ["Mg", "4c", 0, 0.8398, 0.25], ["Zn", "4c", 0, 0.6581, 0.25]], "relaxed_in": "r²SCAN", "starting_structure": "a calculated one from the Alexandria database"}, "values": {"mean_charges_e": {"Ba": 0.81, "Mg": -1.06, "Zn": -1.37}, "charges_of_unlike_sites_e": {"Ba1": 0.74, "Ba2": 0.98, "Ba3": 0.71}, "mean_basin_volumes_Å3": {"Ba": 41.0, "Mg": 47.5, "Zn": 46.9}}, "ground_state": {"method": "r²SCAN", "program": "our DFT code", "energy_above_hull_meV_per_atom": 52, "magnetic_order": "none"}, "run_times": {"this_property": ["Our DFT code, r²SCAN single point with Bader charges (10 atoms, 224 k-points): 46 s on 4 vCPUs (AMD EPYC)."]}}